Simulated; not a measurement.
{"formula": "ZnSb2O4", "space_group": "P4_2/mbc", "property": "point defect", "of": {"defect": "Sb on Zn's site"}, "method": {"name": "HSE06 supercell at one k-point, with the atoms held where r²SCAN left them after a search in PBEsol, and corrected for its size", "program": "VASP 6.6.1, with our DFT code for the band gap and the permittivities, and pydefect 0.10.1 for the correction"}, "notes": ["Charges from +3 to −1 were calculated, in a supercell of 56 atoms whose images lie 10.4 Å apart. There, at one mean-value k-point, away from Γ, VASP relaxed 19 defect structures with PBEsol, and then, with r²SCAN, the best at each charge that the defect held. A relaxation stops, often at its first step in the second functional, once it is predicted to gain under 4 meV more in the first or 8 meV in the second, and that gain is counted. One that runs out of steps may have up to 50 meV left. The size correction (after Kumagai and Oba) uses a static permittivity of 10.3 to 11.8 by axis.", "Only the nearest neighbours are listed, so longer bonds may be left out.", "The remaining notes are on the crystal's structure and ground state.", "The gap in r²SCAN is typically 20 to 30% too narrow, by our tests."], "caution": "Some of these results are doubtful; see the notes after them.", "structure": {"cell": {"a": 8.559, "c": 5.949}, "sites": [["Zn", "4d", 0, 0.5, 0.25], ["Sb", "8h", 0.1633, 0.1782, 0], ["O", "8g", 0.1806, 0.6806, 0.25], ["O", "8h", 0.138, 0.4043, 0]], "relaxed_in": "r²SCAN", "starting_structure": "a measured one from the Crystallography Open Database"}, "values": {"host_band_gap_eV": 3.63, "stable_charges": [3, 1, -1], "further_charges_may_be_stable": true, "transition_levels": [{"charges": "+3/+1", "above_valence_band_eV": 2.02, "below_conduction_band_eV": 1.61}, {"charges": "+1/-1", "above_valence_band_eV": 3.28, "below_conduction_band_eV": 0.35}]}, "ground_state": {"method": "r²SCAN", "program": "our DFT code", "energy_above_hull_meV_per_atom": 0, "magnetic_order": "none"}, "notes_on_the_results": {"notes": ["VASP then ran HSE06 on five of the defect's structures and on the perfect cell, with the atoms held. Those are the states that were stable in r²SCAN or might become so, and the hybrid hasn't tested any other charge. The valence-band top is the perfect cell's highest level, moved by r²SCAN's step from its k-point to the true top, and the gap of 3.6 eV is HSE06's by our DFT code. These values leave out spin–orbit coupling, which hardly changes the ground state's gap.", "As the Fermi level rises through the gap, the defect's charge goes from +3 to +1, then −1. (+3/+1) lies 2.02 eV above the valence-band top and 1.61 eV below the conduction-band bottom. It takes more than one electron at once (negative U), and there the charge +2 lies 0.39 eV higher. (+1/−1) lies 3.28 eV above the valence-band top and 0.35 eV below the conduction-band bottom. It takes more than one electron at once, but there the charge 0 lies 0.07 eV higher, so near that a negative U isn't shown.", "Counting from the valence-band top, the study from r²SCAN's energies, in the same gap, has (+3/+1) at 1.96 eV; (+1/−1) at 3.18 eV.", "At a charge of +3, it has 6 O at 1.97 to 2.08 Å, where Zn had 6 O at 2.07 to 2.19 Å. At a charge of +1, it has 5 O at 2.02 to 2.33 Å, where Zn had 6 O at 2.07 to 2.19 Å (of which 1 O is now 2.79 Å away), and one O atom has moved 0.8 Å away from the defect's site. At a charge of −1, it has 5 O at 2.03 to 2.47 Å, where Zn had 6 O at 2.07 to 2.19 Å (of which 1 O is now 2.77 Å away), and one O atom has moved 1.0 Å away from the defect's site.", "HSE06 often makes so wide a gap too narrow, by a few tenths of an eV or, in the widest, by over 2 eV, so levels may lie further from one edge or both than is given, and one just inside the true gap may be missed.", "The remaining notes are on the crystal's structure and ground state.", "Learned potentials relaxed some other structures of this formula and put them higher, and DFT didn't calculate them, so one may still be lower."], "on_the_method": {"known_error": "This sort of defect wasn't checked systematically, but donors' levels deeper than 0.1 eV were 0.3 eV from measured ones on average, and anion vacancies' 0.5 eV."}}, "run_times": {"this_property": ["Our DFT code, r²SCAN single point (28 atoms, 24 k-points): 15 s on 4 vCPUs (AMD EPYC).", "Our DFT code, HSE06 single point with band energies (28 atoms, 16 k-points, bands at 2 k-points): 1.8 min on 16 vCPUs (AMD EPYC).", "Our DFT code, r²SCAN single point with band energies (28 atoms, 54 k-points, bands at 4 k-points): 21 s on 4 vCPUs (AMD EPYC).", "Our DFT code, r²SCAN DFPT Γ-point phonons, permittivity and Born charges with their ground state (28 atoms, 24 k-points, further k-points of its own for the field's response): 74 s on 16 vCPUs (AMD EPYC).", "pydefect, finite-size charge corrections, 24 runs: 2 to 3 s each on 4 vCPUs (AMD EPYC), summing to 60 s.", "Its runs, timed or not, include those on the perfect crystal, and the semilocal search for the defect's structures."]}}